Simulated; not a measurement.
{"formula": "C15H22O2", "space_group": "P2_1", "property": "spin–orbit splittings at the band edges", "method": {"name": "r²SCAN with spin–orbit coupling", "program": "dft", "known_error": "In our tests on 11 semiconductors with no atom heavier than tellurium, r²SCAN's split-off energies were typically 5% under the measured ones (in Carrier and Wei, arXiv:cond-mat/0403409), while its gaps are usually too narrow, and its spin splittings have had only one test against measurement (Sakano et al., arXiv:1205.3005)."}, "notes": ["The bands, and so the gap, were made self-consistent with spin–orbit coupling, with no atom moved.", "Coordinates of k are in the reciprocal axes of the conventional cell.", "The remaining notes are on the crystal's structure and ground state.", "In a crystal of molecules, the gap in r²SCAN+rVV10 was typically 35 to 45% narrower than by G₀W₀ in our tests."], "structure": {"cell": {"a": 8.366, "b": 6.346, "c": 12.389, "beta": 109.18}, "sites": [["C", "2a", 0.0347, 0.0014, 0.4365], ["C", "2a", 0.0445, 0.5701, 0.6868], ["C", "2a", 0.069, 0.1729, 0.1558], ["C", "2a", 0.0798, 0.7978, 0.2083], ["C", "2a", 0.0905, 0.0228, 0.2559], ["C", "2a", 0.1894, 0.7653, 0.1361], ["C", "2a", 0.191, 0.1377, 0.091], ["C", "2a", 0.2188, 0.9503, 0.4575], ["C", "2a", 0.228, 0.5, 0.7493], ["C", "2a", 0.2436, 0.9196, 0.0819], ["C", "2a", 0.2608, 0.0472, 0.3567], ["C", "2a", 0.2697, 0.2788, 0.7174], ["C", "2a", 0.321, 0.2747, 0.3827], ["C", "2a", 0.3541, 0.6557, 0.7291], ["C", "2a", 0.3503, 0.879, 0.0082], ["H", "2a", 0.0507, 0.2632, 0.8454], ["H", "2a", 0.0573, 0.6465, 0.9068], ["H", "2a", 0.046, 0.7429, 0.6781], ["H", "2a", 0.0738, 0.3382, 0.1813], ["H", "2a", 0.1112, 0.6808, 0.2771], ["H", "2a", 0.176, 0.1608, 0.7197], ["H", "2a", 0.2228, 0.6034, 0.1233], ["H", "2a", 0.2267, 0.372, 0.4028], ["H", "2a", 0.2252, 0.7776, 0.4572], ["H", "2a", 0.244, 0.5004, 0.8409], ["H", "2a", 0.2754, 0.2804, 0.6307], ["H", "2a", 0.2992, 0.0019, 0.5418], ["H", "2a", 0.2894, 0.9406, 0.9219], ["H", "2a", 0.3325, 0.8165, 0.7527], ["H", "2a", 0.3436, 0.6553, 0.639], ["H", "2a", 0.3517, 0.3469, 0.3118], ["H", "2a", 0.36, 0.9571, 0.3378], ["H", "2a", 0.3931, 0.2289, 0.7755], ["H", "2a", 0.3733, 0.7108, 0.0033], ["H", "2a", 0.4358, 0.2782, 0.4573], ["H", "2a", 0.4834, 0.6116, 0.7788], ["H", "2a", 0.4725, 0.9587, 0.0409], ["O", "2a", 0.0369, 0.4927, 0.4927], ["O", "2a", 0.2378, 0.2835, 0.0433]], "relaxed_in": "r²SCAN+rVV10", "starting_structure": "a measured one from the Crystallography Open Database"}, "values": {"r²SCAN_gap_without_the_coupling_eV": 3.01, "r²SCAN_gap_with_the_coupling_eV": 3.01, "valence_top_at": "near k = (0.5, 0.5, −0.33)", "conduction_bottom_at": "Γ", "valence_spin_splitting_meV": 0, "conduction_spin_splitting_meV": 0, "conduction_spin_splitting_coefficient_α_eV_Å": "under 0.05"}, "ground_state": {"method": "r²SCAN+rVV10", "program": "dft", "energy_above_hull_meV_per_atom": 118, "magnetic_order": "none"}, "notes_on_the_results": {"notes": ["Without the coupling, neither edge is a threefold level that lies clear of the other bands, so no split-off energy is given.", "Spins at the valence edge: the band's two branches lie within 1 meV of each other. At the zone-boundary point k = (0.5, 0.5, −0.5) the level is fourfold, or nearly, so no one linear coefficient describes it.", "Spins at the conduction edge: the band's two branches lie within 1 meV of each other. Near Γ they have no splitting that is linear in k, or one with a coefficient under 0.05 eV Å.", "The remaining notes are on the crystal's structure and ground state.", "Its volume ends 6% smaller than in the measured structure from which it began. The calculation leaves out thermal and zero-point expansion."]}, "run_times": {"this_property": ["r²SCAN single point, 2 runs (78 atoms): 12 s (18 k-points) and 20 s (72 k-points) on 16 vCPUs.", "r²SCAN single point with band energies, 2 runs (78 atoms, 18 k-points): 20 s (bands at 54 k-points) and 34 s (bands at 21 k-points) on 16 vCPUs.", "r²SCAN+SOC single point with band energies (78 atoms, 18 k-points, with a search for the band edges over many further k-points): 1.8 min on 16 vCPUs (AMD EPYC).", "Together these used 52 vCPU-minutes."]}}